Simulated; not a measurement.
{"material": "monolayer SnS₂ on Ta(100)", "family": "contacts to monolayer semiconductors", "design": {"channel": "SnS2", "contact": "Ta", "face": "(100)"}, "system": "monolayer SnS₂ on Ta(100)", "channel": "SnS₂", "contact": "Ta", "contact_structure": "bcc", "contact_face": "(100)", "method": "One unstrained sheet on a slab of the contact, relaxed in r²SCAN+rVV10 by our DFT code, with 0.1 eV of Gaussian smearing, from a structure that the learned potential PET-MAD had chosen and relaxed. The free sheet's HSE06 band edges, with spin–orbit shifts from r²SCAN in VASP, are placed by the electrostatic potential at the sheet's innermost atoms. The values are the cells' weighted mean.", "check_against_measurements": {"summary": "Against published spectra of 18 monolayers on clean conductors (such as those of Bruix et al.), hole barriers were 0.20 eV off (root mean square, and 0.64 at worst), and the change from one channel to another 0.13 eV off, while three monolayer transistors' electron barriers (Xing et al. and Liu et al.) were 0.16 to 0.63 eV under the calculated ones. The change from one contact to another is much less sure: in those spectra it was 0.23 eV off, no better than predicting no change (0.20), and in devices, mostly of thicker flakes that were calculated as one sheet, it was 0.34 eV off against 0.42, a gain that rests on one laboratory's series, with only 5 of 14 large calculated changes measured at half their size or more. One more measured contact gave no result, as its relaxation didn't settle. A later comparison, with one spectrum each of MoSSe, WSSe, PtTe₂, phosphorene, arsenene and PbI₂ (such as that of Sakano et al.), was worse: their hole barriers were 0.38 eV off (0.73 for phosphorene), and a change of channel 0.41 eV, against 0.73 for predicting none. Beyond those, only the dichalcogenides of Mo and W, PtSe₂, InSe and GaSe were compared. The other properties, the metallic compounds and most of the other contacts weren't.", "properties": {"electron barrier": {"bar": "missed, with an error of 0.23 eV in a change of contact in spectra, against 0.20 for predicting no change, though it met the bar in devices and, over all the spectra, for a change of channel", "least_change_taken_as_resolved": "0.45 eV"}, "hole barrier": {"bar": "missed, with an error of 0.23 eV in a change of contact in spectra, against 0.20 for predicting no change, though it met the bar in devices and, over all the spectra, for a change of channel", "least_change_taken_as_resolved": "0.45 eV"}}, "failed": {"a barrier's change between two contacts, against spectra": "an error in a change of 0.23 eV, against a bar of 0.40 and 0.20 for predicting no change, though it beat that against devices"}}, "limits": "This is an ideal, clean and static contact to an undoped sheet, unlike a metal that is evaporated straight onto one. The free sheet's edges are moved rigidly, which leaves out the contact's screening of the gap and the mixing of their states. Barriers read from transistors can be far lower. Only pure Fe, Co and Ni have spin, and no charge density wave is looked for, though a contact's free top layer can relax into one. The sheet can shift one thin slab's work function by up to about 0.3 eV.", "caution": "Some of these results are doubtful; see the notes after them.", "definitions": "The electron barrier is the sheet's conduction edge less the Fermi level, and the hole barrier the Fermi level less its valence edge. The spacing is between the two facing planes of atoms. The work of separation parts the two without letting either relax.", "free_sheet": {"structure": "1T", "lattice_A": [3.655, 3.655], "ionisation_energy_eV": 7.399, "electron_affinity_eV": 4.935}, "values": {"electron_barrier_eV": 0.686, "hole_barrier_eV": 1.778, "work_function_of_slab_underside_eV": 3.927, "vacuum_level_change_on_adding_sheet_eV": 1.765, "rigid_work_of_separation_J_per_m2": 8.808, "spacing_between_outer_planes_A": 1.252}, "cells": [{"contact_thickness": "5 planes", "contact_strains": [0.0187, -0.0198], "area_A2": 173.56, "weight": 0.5, "values": {"electron_barrier_eV": 0.716, "hole_barrier_eV": 1.747, "work_function_of_slab_underside_eV": 3.915, "vacuum_level_change_on_adding_sheet_eV": 1.819, "rigid_work_of_separation_J_per_m2": 8.726, "spacing_between_outer_planes_A": 1.276}, "largest_force_eV_per_A": 0.032, "structure_from_learned_potential": {"cell_A": [[-3.655, 12.662, 0.0], [-12.793, -3.165, 0.0], [0.0, 0.0, 26.958]], "symbols": ["Sn", "S", "S", "Sn", "S", "S", "Sn", "S", "S", "Sn", "S", "S", "Sn", "S", "S", "Sn", "S", "S", "Sn", "S", "S", "Sn", "S", "S", "Sn", "S", "S", "Sn", "S", "S", "Sn", "S", "S", "Sn", "S", "S", "Sn", "S", "S", "Sn", "S", "S", "Sn", "S", "S", "Ta", "Ta", "Ta", "Ta", "Ta", "Ta", "Ta", "Ta", "Ta", "Ta", "Ta", "Ta", "Ta", "Ta", "Ta", "Ta", "Ta", "Ta", "Ta", "Ta", "Ta", "Ta", "Ta", "Ta", "Ta", "Ta", "Ta", "Ta", "Ta", "Ta", "Ta", "Ta", "Ta", "Ta", "Ta", "Ta", "Ta", "Ta", "Ta", "Ta", "Ta", "Ta", "Ta", "Ta", "Ta", "Ta", "Ta", "Ta", "Ta", "Ta", "Ta", "Ta", "Ta", "Ta", "Ta", "Ta", "Ta", "Ta", "Ta", "Ta", "Ta", "Ta", "Ta", "Ta", "Ta", "Ta", "Ta", "Ta", "Ta", "Ta", "Ta", "Ta", "Ta", "Ta", "Ta", "Ta", "Ta", "Ta", "Ta", "Ta"], "positions_A": [[-10.943, -0.051, 18.215], [-10.755, 2.293, 19.25], [-8.878, 1.041, 15.359], [-12.762, 3.22, 17.942], [-12.633, 5.382, 19.298], [-11.994, 5.496, 15.272], [-14.449, 6.657, 18.019], [-14.505, 8.454, 19.944], [-14.385, 8.246, 14.44], [-7.206, -0.121, 17.991], [-7.239, 2.26, 18.912], [-5.304, 0.359, 14.43], [-9.149, 3.264, 17.484], [-8.942, 5.425, 18.955], [-6.258, 3.61, 14.409], [-10.905, 6.715, 17.921], [-10.774, 8.557, 19.808], [-8.824, 6.233, 15.306], [-12.721, 9.562, 18.484], [-12.66, 11.83, 19.688], [-11.204, 9.116, 14.387], [-3.481, 0.076, 18.326], [-3.633, 2.251, 19.692], [-2.051, 1.195, 14.452], [-5.115, 3.054, 17.731], [-5.429, 5.33, 18.885], [-2.974, 4.413, 14.44], [-7.17, 6.481, 17.468], [-7.13, 8.464, 18.993], [-5.439, 7.127, 15.4], [-9.234, 9.676, 18.1], [-9.028, 11.7, 19.667], [-7.976, 9.806, 14.463], [0.16, 0.116, 18.534], [0.131, 2.253, 19.958], [1.228, 1.971, 14.422], [-1.64, 3.212, 18.379], [-1.708, 5.436, 19.614], [0.285, 5.223, 14.408], [-3.326, 6.317, 17.71], [-3.54, 8.46, 19.116], [-2.241, 7.932, 15.29], [-5.277, 9.841, 17.847], [-5.385, 11.58, 19.794], [-4.799, 10.637, 14.418], [-12.332, 7.041, 13.508], [-9.144, 7.826, 13.495], [-5.948, 8.594, 13.517], [-2.75, 9.401, 13.504], [-11.434, 4.084, 13.477], [-8.228, 4.829, 13.465], [-5.031, 5.616, 13.516], [-1.827, 6.42, 13.502], [-10.417, 0.857, 13.539], [-7.39, 1.538, 13.533], [-4.144, 2.396, 13.483], [-0.88, 3.211, 13.478], [-9.586, -2.408, 13.395], [-6.36, -1.652, 13.389], [-3.193, -0.824, 13.474], [0.015, -0.016, 13.466], [-11.193, 9.075, 11.757], [-8.002, 9.872, 11.793], [-4.811, 10.662, 11.778], [-14.395, 8.301, 11.79], [-10.289, 5.942, 11.764], [-7.095, 6.703, 11.815], [-3.894, 7.506, 11.794], [-13.472, 5.144, 11.777], [-9.365, 2.788, 11.826], [-6.184, 3.562, 11.774], [-2.974, 4.362, 11.791], [-12.548, 2.001, 11.769], [-8.448, -0.411, 11.807], [-5.263, 0.403, 11.772], [-2.062, 1.192, 11.799], [-11.643, -1.17, 11.779], [-6.397, -1.583, 10.128], [-3.198, -0.791, 10.128], [0.0, 0.0, 10.128], [-9.595, -2.374, 10.128], [-9.138, 7.914, 10.128], [-5.94, 8.705, 10.128], [-2.741, 9.496, 10.128], [-12.336, 7.122, 10.128], [-8.224, 4.748, 10.128], [-5.026, 5.54, 10.128], [-1.828, 6.331, 10.128], [-11.422, 3.957, 10.128], [-7.31, 1.583, 10.128], [-4.112, 2.374, 10.128], [-0.914, 3.166, 10.128], [-10.509, 0.791, 10.128], [-5.254, 0.396, 8.443], [-2.056, 1.187, 8.443], [-11.651, -1.187, 8.443], [-8.453, -0.396, 8.443], [-7.996, 9.892, 8.443], [-4.798, 10.684, 8.443], [-14.392, 8.309, 8.443], [-11.194, 9.101, 8.443], [-7.082, 6.727, 8.443], [-3.884, 7.518, 8.443], [-13.479, 5.144, 8.443], [-10.28, 5.935, 8.443], [-6.168, 3.561, 8.443], [-2.97, 4.353, 8.443], [-12.565, 1.978, 8.443], [-9.366, 2.77, 8.443], [-4.112, 2.374, 7.0], [-0.914, 3.166, 7.0], [-10.509, 0.791, 7.0], [-7.31, 1.583, 7.0], [-3.198, -0.791, 7.0], [0.0, 0.0, 7.0], [-9.595, -2.374, 7.0], [-6.397, -1.583, 7.0], [-5.94, 8.705, 7.0], [-2.741, 9.496, 7.0], [-12.336, 7.122, 7.0], [-9.138, 7.914, 7.0], [-5.026, 5.54, 7.0], [-1.828, 6.331, 7.0], [-11.422, 3.957, 7.0], [-8.224, 4.748, 7.0]]}, "structure_after_dft": {"cell_A": [[-3.655, 12.662, 0.0], [-12.793, -3.165, 0.0], [0.0, 0.0, 26.958]], "symbols": ["Sn", "S", "S", "Sn", "S", "S", "Sn", "S", "S", "Sn", "S", "S", "Sn", "S", "S", "Sn", "S", "S", "Sn", "S", "S", "Sn", "S", "S", "Sn", "S", "S", "Sn", "S", "S", "Sn", "S", "S", "Sn", "S", "S", "Sn", "S", "S", "Sn", "S", "S", "Sn", "S", "S", "Ta", "Ta", "Ta", "Ta", "Ta", "Ta", "Ta", "Ta", "Ta", "Ta", "Ta", "Ta", "Ta", "Ta", "Ta", "Ta", "Ta", "Ta", "Ta", "Ta", "Ta", "Ta", "Ta", "Ta", "Ta", "Ta", "Ta", "Ta", "Ta", "Ta", "Ta", "Ta", "Ta", "Ta", "Ta", "Ta", "Ta", "Ta", "Ta", "Ta", "Ta", "Ta", "Ta", "Ta", "Ta", "Ta", "Ta", "Ta", "Ta", "Ta", "Ta", "Ta", "Ta", "Ta", "Ta", "Ta", "Ta", "Ta", "Ta", "Ta", "Ta", "Ta", "Ta", "Ta", "Ta", "Ta", "Ta", "Ta", "Ta", "Ta", "Ta", "Ta", "Ta", "Ta", "Ta", "Ta", "Ta", "Ta", "Ta", "Ta"], "positions_A": [[-10.907, -0.03, 18.01], [-10.685, 2.239, 19.184], [-8.887, 1.058, 15.412], [-12.725, 3.204, 17.949], [-12.597, 5.345, 19.356], [-12.023, 5.463, 15.318], [-14.387, 6.575, 17.971], [-14.464, 8.524, 19.728], [-14.391, 8.227, 14.494], [-7.11, -0.152, 17.772], [-7.166, 2.196, 18.77], [-5.324, 0.358, 14.474], [-9.106, 3.266, 17.422], [-8.893, 5.39, 18.954], [-6.306, 3.642, 14.47], [-10.88, 6.631, 17.922], [-10.773, 8.602, 19.637], [-8.854, 6.253, 15.372], [-12.685, 9.554, 18.191], [-12.598, 11.794, 19.431], [-11.216, 9.093, 14.452], [-3.424, -0.007, 18.061], [-3.538, 2.158, 19.445], [-2.066, 1.197, 14.496], [-5.073, 3.033, 17.567], [-5.418, 5.247, 18.835], [-2.986, 4.436, 14.499], [-7.136, 6.433, 17.418], [-7.09, 8.43, 18.912], [-5.409, 7.122, 15.469], [-9.166, 9.626, 17.917], [-8.933, 11.654, 19.471], [-7.972, 9.789, 14.497], [0.197, 0.098, 18.252], [0.171, 2.188, 19.729], [1.212, 1.98, 14.466], [-1.572, 3.215, 18.167], [-1.654, 5.326, 19.587], [0.3, 5.238, 14.485], [-3.287, 6.253, 17.726], [-3.484, 8.407, 19.131], [-2.264, 7.916, 15.352], [-5.183, 9.727, 17.745], [-5.316, 11.587, 19.573], [-4.794, 10.603, 14.462], [-12.338, 7.01, 13.525], [-9.14, 7.794, 13.497], [-5.953, 8.554, 13.514], [-2.75, 9.365, 13.52], [-11.398, 4.069, 13.488], [-8.269, 4.835, 13.474], [-5.052, 5.645, 13.518], [-1.823, 6.448, 13.531], [-10.418, 0.889, 13.565], [-7.414, 1.548, 13.557], [-4.165, 2.41, 13.535], [-0.887, 3.218, 13.523], [-9.583, -2.399, 13.438], [-6.387, -1.631, 13.407], [-3.195, -0.834, 13.495], [0.006, -0.033, 13.5], [-11.206, 9.09, 11.783], [-8.003, 9.879, 11.815], [-4.804, 10.667, 11.8], [-14.399, 8.306, 11.811], [-10.279, 5.935, 11.791], [-7.089, 6.712, 11.816], [-3.886, 7.508, 11.808], [-13.471, 5.145, 11.802], [-9.363, 2.789, 11.836], [-6.184, 3.567, 11.804], [-2.967, 4.36, 11.815], [-12.554, 1.998, 11.802], [-8.456, -0.399, 11.836], [-5.259, 0.403, 11.804], [-2.059, 1.195, 11.82], [-11.644, -1.17, 11.807], [-6.397, -1.583, 10.164], [-3.198, -0.791, 10.164], [0.0, 0.0, 10.164], [-9.595, -2.374, 10.164], [-9.138, 7.914, 10.164], [-5.94, 8.705, 10.164], [-2.741, 9.496, 10.164], [-12.336, 7.122, 10.164], [-8.224, 4.748, 10.164], [-5.026, 5.54, 10.164], [-1.828, 6.331, 10.164], [-11.422, 3.957, 10.164], [-7.31, 1.583, 10.164], [-4.112, 2.374, 10.164], [-0.914, 3.166, 10.164], [-10.509, 0.791, 10.164], [-5.254, 0.396, 8.498], [-2.056, 1.187, 8.498], [-11.651, -1.187, 8.498], [-8.453, -0.396, 8.498], [-7.996, 9.892, 8.498], [-4.798, 10.684, 8.498], [-14.392, 8.309, 8.498], [-11.194, 9.101, 8.498], [-7.082, 6.727, 8.498], [-3.884, 7.518, 8.498], [-13.479, 5.144, 8.498], [-10.28, 5.935, 8.498], [-6.168, 3.561, 8.498], [-2.97, 4.353, 8.498], [-12.565, 1.978, 8.498], [-9.366, 2.77, 8.498], [-4.112, 2.374, 7.06], [-0.914, 3.166, 7.06], [-10.509, 0.791, 7.06], [-7.31, 1.583, 7.06], [-3.198, -0.791, 7.06], [0.0, 0.0, 7.06], [-9.595, -2.374, 7.06], [-6.397, -1.583, 7.06], [-5.94, 8.705, 7.06], [-2.741, 9.496, 7.06], [-12.336, 7.122, 7.06], [-9.138, 7.914, 7.06], [-5.026, 5.54, 7.06], [-1.828, 6.331, 7.06], [-11.422, 3.957, 7.06], [-8.224, 4.748, 7.06]]}}, {"contact_thickness": "6 planes", "contact_strains": [0.0187, -0.0198], "area_A2": 173.56, "weight": 0.5, "values": {"electron_barrier_eV": 0.655, "hole_barrier_eV": 1.808, "work_function_of_slab_underside_eV": 3.94, "vacuum_level_change_on_adding_sheet_eV": 1.71, "rigid_work_of_separation_J_per_m2": 8.89, "spacing_between_outer_planes_A": 1.228}, "largest_force_eV_per_A": 0.031, "structure_from_learned_potential": {"cell_A": [[-3.655, 12.662, 0.0], [-12.793, -3.165, 0.0], [0.0, 0.0, 28.993]], "symbols": ["Sn", "S", "S", "Sn", "S", "S", "Sn", "S", "S", "Sn", "S", "S", "Sn", "S", "S", "Sn", "S", "S", "Sn", "S", "S", "Sn", "S", "S", "Sn", "S", "S", "Sn", "S", "S", "Sn", "S", "S", "Sn", "S", "S", "Sn", "S", "S", "Sn", "S", "S", "Sn", "S", "S", "Ta", "Ta", "Ta", "Ta", "Ta", "Ta", "Ta", "Ta", "Ta", "Ta", "Ta", "Ta", "Ta", "Ta", "Ta", "Ta", "Ta", "Ta", "Ta", "Ta", "Ta", "Ta", "Ta", "Ta", "Ta", "Ta", "Ta", "Ta", "Ta", "Ta", "Ta", "Ta", "Ta", "Ta", "Ta", "Ta", "Ta", "Ta", "Ta", "Ta", "Ta", "Ta", "Ta", "Ta", "Ta", "Ta", "Ta", "Ta", "Ta", "Ta", "Ta", "Ta", "Ta", "Ta", "Ta", "Ta", "Ta", "Ta", "Ta", "Ta", "Ta", "Ta", "Ta", "Ta", "Ta", "Ta", "Ta", "Ta", "Ta", "Ta", "Ta", "Ta", "Ta", "Ta", "Ta", "Ta", "Ta", "Ta", "Ta", "Ta", "Ta", "Ta", "Ta", "Ta", "Ta", "Ta", "Ta", "Ta", "Ta", "Ta", "Ta", "Ta", "Ta", "Ta", "Ta", "Ta"], "positions_A": [[-13.371, 9.982, 20.421], [-13.224, 12.337, 21.452], [-12.07, 12.296, 16.064], [-15.16, 13.152, 19.986], [-15.105, 15.358, 21.268], [-13.038, 15.512, 16.084], [-16.99, 16.619, 20.049], [-17.028, 18.42, 21.899], [-17.108, 17.803, 16.07], [-9.865, 9.915, 19.928], [-9.649, 12.29, 20.91], [-8.458, 11.387, 16.951], [-11.64, 13.009, 19.468], [-11.438, 15.421, 20.359], [-9.399, 14.528, 17.063], [-13.585, 16.66, 19.643], [-13.255, 18.382, 21.531], [-10.44, 17.991, 16.97], [-15.244, 19.602, 20.465], [-15.097, 21.759, 21.852], [-14.788, 21.714, 16.058], [-5.952, 10.143, 20.068], [-6.138, 12.225, 21.588], [-4.851, 10.668, 16.111], [-7.608, 13.077, 19.556], [-7.886, 15.436, 20.6], [-5.77, 13.838, 16.117], [-9.613, 16.422, 18.973], [-9.676, 18.442, 20.616], [-6.896, 17.032, 16.259], [-11.789, 19.586, 19.713], [-11.539, 21.644, 21.264], [-11.198, 21.056, 16.923], [-2.345, 10.136, 20.487], [-2.405, 12.227, 21.994], [-1.62, 11.484, 16.119], [-4.126, 13.173, 20.336], [-4.231, 15.431, 21.539], [-2.495, 14.636, 16.134], [-5.718, 16.422, 19.67], [-6.1, 18.482, 21.147], [-3.486, 17.795, 16.135], [-7.75, 19.843, 19.697], [-7.961, 21.571, 21.617], [-7.604, 20.181, 16.081], [-12.359, 7.143, 15.057], [-9.05, 7.97, 15.162], [-6.011, 8.671, 15.137], [-2.78, 9.49, 15.123], [-11.44, 3.974, 15.089], [-8.164, 4.76, 15.098], [-5.151, 5.521, 15.161], [-1.919, 6.283, 15.191], [-10.506, 0.815, 15.132], [-7.261, 1.649, 15.163], [-4.22, 2.33, 15.213], [-0.952, 3.141, 15.145], [-9.573, -2.36, 15.125], [-6.332, -1.53, 15.175], [-3.292, -0.84, 15.179], [-0.034, -0.006, 15.14], [-11.176, 9.113, 13.407], [-8.009, 9.878, 13.433], [-4.813, 10.681, 13.432], [-14.39, 8.309, 13.443], [-10.269, 5.945, 13.527], [-7.096, 6.733, 13.406], [-3.901, 7.503, 13.42], [-13.501, 5.13, 13.415], [-9.362, 2.778, 13.412], [-6.188, 3.567, 13.46], [-3.004, 4.329, 13.526], [-12.567, 1.995, 13.457], [-8.443, -0.375, 13.415], [-5.26, 0.401, 13.448], [-2.088, 1.177, 13.437], [-11.66, -1.18, 13.452], [-6.397, -1.583, 11.837], [-3.198, -0.791, 11.837], [0.0, 0.0, 11.837], [-9.595, -2.374, 11.837], [-9.138, 7.914, 11.837], [-5.94, 8.705, 11.837], [-2.741, 9.496, 11.837], [-12.336, 7.122, 11.837], [-8.224, 4.748, 11.837], [-5.026, 5.54, 11.837], [-1.828, 6.331, 11.837], [-11.422, 3.957, 11.837], [-7.31, 1.583, 11.837], [-4.112, 2.374, 11.837], [-0.914, 3.166, 11.837], [-10.509, 0.791, 11.837], [-5.254, 0.396, 10.116], [-2.056, 1.187, 10.116], [-11.651, -1.187, 10.116], [-8.453, -0.396, 10.116], [-7.996, 9.892, 10.116], [-4.798, 10.684, 10.116], [-14.392, 8.309, 10.116], [-11.194, 9.101, 10.116], [-7.082, 6.727, 10.116], [-3.884, 7.518, 10.116], [-13.479, 5.144, 10.116], [-10.28, 5.935, 10.116], [-6.168, 3.561, 10.116], [-2.97, 4.353, 10.116], [-12.565, 1.978, 10.116], [-9.366, 2.77, 10.116], [-4.112, 2.374, 8.446], [-0.914, 3.166, 8.446], [-10.509, 0.791, 8.446], [-7.31, 1.583, 8.446], [-3.198, -0.791, 8.446], [0.0, 0.0, 8.446], [-9.595, -2.374, 8.446], [-6.397, -1.583, 8.446], [-5.94, 8.705, 8.446], [-2.741, 9.496, 8.446], [-12.336, 7.122, 8.446], [-9.138, 7.914, 8.446], [-5.026, 5.54, 8.446], [-1.828, 6.331, 8.446], [-11.422, 3.957, 8.446], [-8.224, 4.748, 8.446], [-2.97, 4.353, 7.0], [-12.565, 1.978, 7.0], [-9.366, 2.77, 7.0], [-6.168, 3.561, 7.0], [-2.056, 1.187, 7.0], [-11.651, -1.187, 7.0], [-8.453, -0.396, 7.0], [-5.254, 0.396, 7.0], [-4.798, 10.684, 7.0], [-14.392, 8.309, 7.0], [-11.194, 9.101, 7.0], [-7.996, 9.892, 7.0], [-3.884, 7.518, 7.0], [-13.479, 5.144, 7.0], [-10.28, 5.935, 7.0], [-7.082, 6.727, 7.0]]}, "structure_after_dft": {"cell_A": [[-3.655, 12.662, 0.0], [-12.793, -3.165, 0.0], [0.0, 0.0, 28.993]], "symbols": ["Sn", "S", "S", "Sn", "S", "S", "Sn", "S", "S", "Sn", "S", "S", "Sn", "S", "S", "Sn", "S", "S", "Sn", "S", "S", "Sn", "S", "S", "Sn", "S", "S", "Sn", "S", "S", "Sn", "S", "S", "Sn", "S", "S", "Sn", "S", "S", "Sn", "S", "S", "Sn", "S", "S", "Ta", "Ta", "Ta", "Ta", "Ta", "Ta", "Ta", "Ta", "Ta", "Ta", "Ta", "Ta", "Ta", "Ta", "Ta", "Ta", "Ta", "Ta", "Ta", "Ta", "Ta", "Ta", "Ta", "Ta", "Ta", "Ta", "Ta", "Ta", "Ta", "Ta", "Ta", "Ta", "Ta", "Ta", "Ta", "Ta", "Ta", "Ta", "Ta", "Ta", "Ta", "Ta", "Ta", "Ta", "Ta", "Ta", "Ta", "Ta", "Ta", "Ta", "Ta", "Ta", "Ta", "Ta", "Ta", "Ta", "Ta", "Ta", "Ta", "Ta", "Ta", "Ta", "Ta", "Ta", "Ta", "Ta", "Ta", "Ta", "Ta", "Ta", "Ta", "Ta", "Ta", "Ta", "Ta", "Ta", "Ta", "Ta", "Ta", "Ta", "Ta", "Ta", "Ta", "Ta", "Ta", "Ta", "Ta", "Ta", "Ta", "Ta", "Ta", "Ta", "Ta", "Ta", "Ta", "Ta"], "positions_A": [[-13.308, 9.972, 19.804], [-13.278, 12.142, 21.18], [-12.056, 12.303, 16.158], [-15.103, 13.155, 19.703], [-15.154, 15.249, 21.171], [-12.996, 15.537, 16.179], [-17.016, 16.353, 19.768], [-17.052, 18.41, 21.308], [-17.061, 17.827, 16.165], [-9.769, 9.866, 19.603], [-9.608, 12.175, 20.756], [-8.414, 11.346, 16.988], [-11.597, 13.046, 19.401], [-11.476, 15.326, 20.604], [-9.37, 14.556, 17.103], [-13.544, 16.524, 19.623], [-13.422, 18.39, 21.386], [-10.317, 17.998, 17.032], [-15.205, 19.523, 19.918], [-15.186, 21.647, 21.347], [-14.776, 21.724, 16.174], [-5.973, 9.996, 19.69], [-6.008, 12.119, 21.147], [-4.865, 10.653, 16.184], [-7.662, 13.118, 19.356], [-7.893, 15.348, 20.671], [-5.796, 13.825, 16.202], [-9.686, 16.383, 19.169], [-9.714, 18.367, 20.851], [-6.705, 16.996, 16.191], [-11.735, 19.47, 19.704], [-11.517, 21.634, 21.086], [-11.245, 21.015, 16.964], [-2.378, 9.967, 19.788], [-2.366, 12.092, 21.235], [-1.626, 11.497, 16.194], [-4.154, 13.113, 19.702], [-4.173, 15.252, 21.124], [-2.532, 14.658, 16.194], [-5.846, 16.394, 19.547], [-6.049, 18.382, 21.161], [-3.438, 17.812, 16.203], [-7.793, 19.534, 19.648], [-7.87, 21.551, 21.226], [-7.584, 20.161, 16.168], [-12.338, 7.156, 15.114], [-9.079, 7.958, 15.167], [-6.008, 8.631, 15.19], [-2.77, 9.488, 15.18], [-11.394, 3.981, 15.142], [-8.11, 4.774, 15.162], [-5.093, 5.488, 15.168], [-1.855, 6.326, 15.187], [-10.479, 0.82, 15.185], [-7.242, 1.66, 15.206], [-4.219, 2.329, 15.203], [-0.961, 3.159, 15.199], [-9.576, -2.344, 15.182], [-6.34, -1.507, 15.205], [-3.277, -0.831, 15.175], [-0.043, -0.004, 15.191], [-11.186, 9.108, 13.478], [-8.005, 9.882, 13.492], [-4.806, 10.673, 13.482], [-14.389, 8.311, 13.487], [-10.266, 5.951, 13.563], [-7.086, 6.717, 13.487], [-3.89, 7.512, 13.475], [-13.47, 5.146, 13.474], [-9.359, 2.795, 13.48], [-6.171, 3.558, 13.496], [-2.98, 4.343, 13.484], [-12.559, 1.99, 13.495], [-8.445, -0.384, 13.474], [-5.259, 0.404, 13.496], [-2.072, 1.18, 13.479], [-11.652, -1.181, 13.49], [-6.397, -1.583, 11.896], [-3.198, -0.791, 11.896], [0.0, 0.0, 11.896], [-9.595, -2.374, 11.896], [-9.138, 7.914, 11.896], [-5.94, 8.705, 11.896], [-2.741, 9.496, 11.896], [-12.336, 7.122, 11.896], [-8.224, 4.748, 11.896], [-5.026, 5.54, 11.896], [-1.828, 6.331, 11.896], [-11.422, 3.957, 11.896], [-7.31, 1.583, 11.896], [-4.112, 2.374, 11.896], [-0.914, 3.166, 11.896], [-10.509, 0.791, 11.896], [-5.254, 0.396, 10.187], [-2.056, 1.187, 10.187], [-11.651, -1.187, 10.187], [-8.453, -0.396, 10.187], [-7.996, 9.892, 10.187], [-4.798, 10.684, 10.187], [-14.392, 8.309, 10.187], [-11.194, 9.101, 10.187], [-7.082, 6.727, 10.187], [-3.884, 7.518, 10.187], [-13.479, 5.144, 10.187], [-10.28, 5.935, 10.187], [-6.168, 3.561, 10.187], [-2.97, 4.353, 10.187], [-12.565, 1.978, 10.187], [-9.366, 2.77, 10.187], [-4.112, 2.374, 8.543], [-0.914, 3.166, 8.543], [-10.509, 0.791, 8.543], [-7.31, 1.583, 8.543], [-3.198, -0.791, 8.543], [0.0, 0.0, 8.543], [-9.595, -2.374, 8.543], [-6.397, -1.583, 8.543], [-5.94, 8.705, 8.543], [-2.741, 9.496, 8.543], [-12.336, 7.122, 8.543], [-9.138, 7.914, 8.543], [-5.026, 5.54, 8.543], [-1.828, 6.331, 8.543], [-11.422, 3.957, 8.543], [-8.224, 4.748, 8.543], [-2.97, 4.353, 7.102], [-12.565, 1.978, 7.102], [-9.366, 2.77, 7.102], [-6.168, 3.561, 7.102], [-2.056, 1.187, 7.102], [-11.651, -1.187, 7.102], [-8.453, -0.396, 7.102], [-5.254, 0.396, 7.102], [-4.798, 10.684, 7.102], [-14.392, 8.309, 7.102], [-11.194, 9.101, 7.102], [-7.996, 9.892, 7.102], [-3.884, 7.518, 7.102], [-13.479, 5.144, 7.102], [-10.28, 5.935, 7.102], [-7.082, 6.727, 7.102]]}}], "notes_on_the_results": {"notes": ["in the first cell, the atoms of the sheet's lowest plane lie from 0.95 to 1.96 Å over the contact's top plane, and the barriers are means over places that differ by up to 0.50 eV", "in the second cell, the atoms of the sheet's lowest plane lie from 0.98 to 1.92 Å over the contact's top plane, and the barriers are means over places that differ by up to 0.39 eV", "a bond in the sheet has changed by over 10%, so the barriers only say where the free sheet's edges would lie"]}, "run_times": ["starting structure from the learned potential PET-MAD, 2 runs (125 to 141 atoms): 175 to 205 s each on 16 vCPUs (AMD EPYC).", "r²SCAN+rVV10 relaxation in our DFT code, 2 runs (125 to 141 atoms): 848 to 2,097 s each on 60 vCPUs (AMD EPYC, Intel Xeon).", "r²SCAN+rVV10 single point in our DFT code, 2 runs (125 to 141 atoms): 160 to 352 s each on 60 vCPUs (AMD EPYC).", "r²SCAN+rVV10 single points on the whole and its two parts in our DFT code, 2 runs (125 to 141 atoms): 452 to 506 s each on 60 vCPUs (AMD EPYC, Intel Xeon)."]}